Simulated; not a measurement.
{"formula": "LaAgOTe", "space_group": "P4/nmm", "property": "point defect", "of": {"defect": "Te vacancy"}, "method": {"name": "HSE06 supercell at one k-point, with the atoms held where r²SCAN left them after a search in PBEsol, and corrected for its size", "program": "VASP 6.6.1, with our DFT code for the band gap and the permittivities, and pydefect 0.10.1 for the correction", "known_error": "Seven anion vacancies' levels were 0.5 eV from measured ones on average."}, "notes": ["Charges from +2 to −4 were calculated, in a supercell of 48 atoms whose images lie 9.5 Å apart. There, at one mean-value k-point, away from Γ, VASP relaxed 21 defect structures with PBEsol, and then, with r²SCAN, the best at each charge that the defect held. A relaxation stops, often at its first step in the second functional, once it is predicted to gain under 4 meV more in the first or 8 meV in the second, and that gain is counted. One that runs out of steps may have up to 50 meV left. The size correction (after Kumagai and Oba) uses a static permittivity of 17 to 21 by axis.", "The remaining notes are on the crystal's structure and ground state.", "r²SCAN puts Cu's and Ag's filled d levels too high, so such a compound's gap is typically 0.6 to 1.1 eV too narrow, and can close.", "With spin–orbit coupling a gap in r²SCAN is usually too narrow, so it needn't be nearer the real one than the gap without."], "caution": "Some of these results are doubtful; see the notes after them.", "values": {"host_band_gap_eV": 2.4, "stable_charges": null, "transition_levels": [{"charges": "+2/0", "above_valence_band_eV": 0.54, "below_conduction_band_eV": 1.85}, {"charges": "0/-1", "above_valence_band_eV": 1.82, "below_conduction_band_eV": 0.58}]}, "structure": {"origin_choice": 2, "cell": {"a": 4.236, "c": 9.983}, "sites": [["Ag", "2a", 0.75, 0.25, 0], ["La", "2c", 0.25, 0.25, 0.3838], ["O", "2b", 0.75, 0.25, 0.5], ["Te", "2c", 0.25, 0.25, 0.802]], "relaxed_in": "r²SCAN", "starting_structure": "a calculated one, made by putting other elements into a structure from the Materials Project or the Crystallography Open Database and relaxing it with the learned potential PET-OMat"}, "ground_state": {"method": "r²SCAN", "program": "our DFT code", "energy_above_hull_meV_per_atom": 0, "magnetic_order": "none"}, "notes_on_the_results": {"notes": ["VASP then ran HSE06 on seven of the defect's structures and on the perfect cell, with the atoms held. Those are the states that were stable in r²SCAN or might become so, and the hybrid hasn't tested any other charge. The valence-band top is the perfect cell's highest level, moved by r²SCAN's step from its k-point to the true top, and the gap of 2.4 eV is HSE06's by our DFT code. These values leave out spin–orbit coupling, which narrows the ground state's gap by 0.23 eV.", "The study in r²SCAN has these doubts. The closed shell at a charge of −2 came out unstable beside a stable open one, from whose structure it wasn't started. So a lower form or spin of it may have been missed, and its energy and levels aren't settled. A charge more negative than −2 would be unusual for this defect, and isn't counted. Whether a charge more negative than −2 is stable isn't known, since that turns on an energy that this method can't give. The hybrid ran only on its structures, so a level beside a charge of −2 and −3 isn't settled here either.", "As the Fermi level rises through the gap, the defect's charge seems to go from +2 to 0, then −1, then −4. (+2/0) lies 0.54 eV above the valence-band top and 1.85 eV below the conduction-band bottom. It takes more than one electron at once, but there the charge +1 lies 0.06 eV higher, so near that a negative U isn't shown. (0/−1) lies 1.82 eV above the valence-band top and 0.58 eV below the conduction-band bottom. (−1/−4) isn't settled, and came out 2.05 eV above the valence-band top and 0.35 eV below the conduction-band bottom. It takes more than one electron at once (negative U), and there the charge −2 lies 0.25 eV higher and −3 lies 0.05 eV higher.", "Counting from the valence-band top, the study from r²SCAN's energies, in the same gap, has (+2/0) at 0.40 eV; (0/−1) at 1.77 eV; (−1/−3) at 1.91 eV; (−3/−4) at 1.93 eV. Not all of that study's levels are settled.", "At a charge of +2, its 4 nearest Ag (at first 2.90 Å away) move about 0.2 Å outwards, and its 4 nearest La (at first 3.52 Å away) move about 0.1 Å outwards. At a charge of 0, one Ag atom nearby moves 1.2 Å towards the site, and then has 3 Ag at 2.78 Å, 1 Te at 2.84 Å and 2 La at 3.66 Å, while one other Ag atom moves 1.2 Å towards the site. At a charge of −1, with one unpaired electron and 49% of the atoms' spin on four Ag, one Ag atom nearby moves 1.5 Å towards the site, and then has 3 Ag at 2.71 to 2.76 Å, 1 Te at 2.84 Å and 2 La at 3.46 Å, while one other Ag atom moves 1.4 Å towards the site. At a charge of −4, one Ag atom nearby moves 2.9 Å, into the empty site, and then has 5 Ag at 2.67 to 2.81 Å and 3 La at 3.37 to 3.66 Å, while 4 other Ag atoms move 1.5 to 2.7 Å.", "Much of the conduction-band bottom lies on La, whose 4f levels r²SCAN misplaces, so the defect's levels are less sure than usual. At a charge of −4 the defect has more electrons than its kind usually holds. The extra electrons may be trapped on the host's atoms beside it, and no run shows whether they would be lower if trapped far away.", "At a charge of −4 it has in effect become Ag on Te's site beside a vacancy of Ag. No barrier to that change was calculated, so a plain vacancy may persist, with other levels. Only the nearest neighbours are listed, so longer bonds may be left out.", "In r²SCAN another spin lay about as low at a charge of −4. The hybrid wasn't run with that spin, so such a charge may be more stable than it seems here."]}, "run_times": {"this_property": ["Our DFT code, r²SCAN single point (8 atoms, 64 k-points): 4 s on 4 vCPUs (AMD EPYC).", "Our DFT code, HSE06 single point with band energies (8 atoms, 64 k-points, bands at 2 k-points): 66 s on 16 vCPUs (Intel Xeon).", "Our DFT code, r²SCAN single point with band energies (8 atoms, 147 k-points, bands at 4 k-points): 6 s on 4 vCPUs (AMD EPYC).", "Our DFT code, r²SCAN DFPT Γ-point phonons, permittivity and Born charges with their ground state (8 atoms, 100 k-points, further k-points of its own for the field's response): 32 s on 16 vCPUs (AMD EPYC).", "pydefect, finite-size charge corrections, 31 runs: 2 to 4 s each on 4 vCPUs, summing to 72 s.", "Its runs, timed or not, include those on the perfect crystal, and the semilocal search for the defect's structures."]}}